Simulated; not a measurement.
{"formula": "BaCa2SbAs", "space_group": "P4mm", "property": "band gap under pressure", "method": {"name": "r²SCAN+rVV10, from cells of slightly less and more volume with the shape and atoms relaxed, at 0 K", "program": "dft", "known_error": "In our tests of r²SCAN on nine mostly stiff crystals without moments, the gap's dE/d ln V was on average 1.0 eV from the measured one and its dE/dP 7 meV per GPa, though a soft crystal's error per GPa can be many times that."}, "notes": ["The slopes leave out spin–orbit coupling, which can change them.", "The remaining notes are on the crystal's structure and ground state.", "The gap in r²SCAN+rVV10 is typically 20 to 30% too narrow, by our tests."], "caution": "Some of these results are doubtful; see the notes after them.", "values": {"gap_slope_with_pressure_meV_per_GPa": -29.7, "gap_slope_with_log_volume_eV": 0.81, "least_direct_gap_slope_with_log_volume_eV": 0.82, "hydrostatic_bulk_modulus_GPa": 27.3}, "structure": {"cell": {"a": 5.238, "c": 7.179}, "sites": [["Ba", "1a", 0, 0, 0], ["Ca", "2c", 0.5, 0, 0.4251], ["Sb", "1b", 0.5, 0.5, 0.1576], ["As", "1a", 0, 0, 0.5666]], "relaxed_in": "r²SCAN+rVV10", "starting_structure": "a calculated one from the Alexandria database"}, "ground_state": {"method": "r²SCAN+rVV10", "program": "dft", "energy_above_hull_meV_per_atom": 120, "band_gap_eV": 1.85, "band_gap_with_spin_orbit_eV": 1.82, "magnetic_order": "none"}, "notes_on_the_results": {"notes": ["With 2% less and more volume (steps of 0.02 in ln V), and the shape and atoms relaxed, the pressure changes by +0.56 and −0.53 GPa, which is a bulk modulus of 27.3 GPa. Each 1% of volume changes a by 0.22% and c by 0.55%.", "The r²SCAN+rVV10 gap changes by −17 meV when squeezed and by +16 meV when stretched, so dE/d ln V is 0.81 eV and dE/dP is −29.7 meV per GPa.", "The least direct gap changes by −18 meV when squeezed and by +15 meV when stretched, so its dE/d ln V is 0.82 eV and its dE/dP is −30.1 meV per GPa.", "A slope of under 1 eV in the volume is within the method's error, so even its sign is unsure."]}, "run_times": {"this_property": ["r²SCAN+rVV10 relaxation in a fixed cell, 5 runs (5 atoms, 192 k-points): from 12 s (1 step) to 27 s (4 steps) on 4 vCPUs, summing to 92 s.", "r²SCAN+rVV10 single point with band energies, 3 runs (5 atoms, 54 k-points, bands at 30 k-points): 11 s each on 4 vCPUs (AMD EPYC), summing to 33 s.", "Together these used 8.3 vCPU-minutes."]}}